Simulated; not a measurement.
{"formula": "YAu", "space_group": "Pm-3m", "property": "relaxed structure and ground state", "method": {"name": "vdW-DF-cx", "program": "VASP 6.6.1", "in_general": "The crystal is relaxed with density functional theory in VASP, a plane-wave PAW code, using vdW-DF-cx, a nonlocal van der Waals functional, with spin. DFT starts from a learned potential's guess (PET-MAD or PET-OMat) where that lies near the starting structure, and from the starting structure too where the guess goes far. A few collinear magnetic orders are tried wherever a moment survives, and the relaxation keeps the starting symmetry unless such an order lowers it. All this is at 0 K, for perfectly ordered crystals, without zero-point energy, spin–orbit coupling or a Hubbard U. VASP gives the energies, forces and stresses, and our own optimiser moves the atoms and the cell, with the stress corrected for the finite cutoff."}, "structure": {"cell": {"a": 3.555}, "sites": [["Y", "1a", 0, 0, 0], ["Au", "1b", 0.5, 0.5, 0.5]], "relaxed_in": "vdW-DF-cx", "starting_structure": "a measured one from the Crystallography Open Database", "before_relaxation": {"space_group": "Pm-3m", "cell": {"a": 3.559}, "sites": [["Y", "1a", 0, 0, 0], ["Au", "1b", 0.5, 0.5, 0.5]]}}, "values": {"volume_Å3_per_atom": 22.46, "density_g_per_cm3": 10.57, "formation_energy_eV_per_atom": -0.896, "band_gap_eV": 0.0, "magnetic_order": "none"}, "measured": ["Measured at an unlisted temperature: a = 3.559 Å (Chao et al., Journal of Applied Physics, 1963; COD 1510318). The relaxed volume is 0.3% smaller."], "notes_on_the_results": {"notes": ["Relaxed YAu: space group Pm-3m, 2 atoms in the primitive cell, 22.46 Å³ per atom, 10.57 g/cm³", "Neighbours: Y has 8 Au at 3.08 Å and 6 Y at 3.55 Å. Au has 8 Y at 3.08 Å and 6 Au at 3.55 Å.", "Formation energy: −0.896 eV per atom, from hcp Y (space group P6_3/mmc) and fcc Au (space group Fm-3m).", "Magnetism: no moments. No lower state came from starting with parallel or opposed spins.", "Band gap (vdW-DF-cx): none, so it is a metal. The density of states at the Fermi level, averaged over about 0.1 eV, is 0.56 per eV per atom."]}, "run_times": {"this_calculation": ["VASP, vdW-DF-cx single point, 6 runs (light settings): from 13 s (2 atoms, 5×5×5 k-mesh, spin-polarised) to 62 s (4 atoms, 432 k-points, spin-polarised) on 16 vCPUs, summing to 4.2 min.", "The learned potential PET-OMat, finite-difference Hessian to precondition DFT's relaxation, 2 runs (2 atoms): 8 s each on 4 vCPUs (Intel Xeon).", "VASP, vdW-DF-cx relaxation, 2 runs (2 atoms): 58 s (11×11×11 k-mesh, 4 steps) and 1.7 min (2,916 k-points, 3 steps) on 16 vCPUs (AMD EPYC).", "VASP, vdW-DF-cx single point with band energies (2 atoms, 11×11×11 k-mesh, bands at 118 k-points): 29 s on 16 vCPUs (AMD EPYC).", "Together these used 2.0 vCPU-hours."]}}